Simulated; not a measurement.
{"formula": "TlCaVCl6", "space_group": "P312", "property": "band gap", "method": {"name": "HSE06, without phonons or spin–orbit coupling, but for the values that name the coupling", "program": "dft", "known_error": "In our tests on 44 magnetic insulators of 3d metals, HSE06 missed the measured gap, mostly an edge of absorption, by 0.7 eV on average, and was usually too wide."}, "notes": ["Excitations within a partly filled d shell can absorb light far below this gap.", "That is with the moments along c, and is only an estimate, since a magnet's band edges may be other states in the two methods.", "The remaining notes are on the crystal's structure and ground state.", "r²SCAN+U+rVV10 can choose the wrong magnetic order, or give one to a crystal that really has none."], "caution": "The crystal's structure or ground state is in some doubt; see the notes after the results.", "structure": {"cell": {"a": 6.719, "c": 6.679}, "sites": [["Tl", "1a", 0, 0, 0], ["Ca", "1d", "1/3", "2/3", 0.5], ["V", "1f", "2/3", "1/3", 0.5], ["Cl", "6l", 0.3834, 0.0358, 0.7092]], "relaxed_in": "r²SCAN+U+rVV10 (U = 1 eV on V)", "starting_structure": "a calculated one from the Alexandria database"}, "values": {"band_gap_eV": 2.64, "gap_type": "direct", "valence_top_at": "K", "conduction_bottom_at": "K", "least_direct_gap_eV": 2.64, "band_gap_with_spin_orbit_eV": 2.64, "sizes_of_the_largest_moments_within_atomic_spheres_μB": {"V": 1.76}}, "ground_state": {"method": "r²SCAN+U+rVV10", "program": "dft", "energy_above_hull_meV_per_atom": 45, "band_gap_eV": 1.35, "band_gap_with_spin_orbit_eV": 1.35, "magnetic_order": "ferromagnetic", "kind_of_order_is_decided_in_this_method": false}, "notes_on_the_results": {"notes": ["Both edges belong to the majority spin.", "The conduction bands are as low at Γ, to within 0.01 eV.", "Spin–orbit coupling doesn't change the gap in r²SCAN+U+rVV10 on this structure, and so is taken not to change HSE06's.", "The remaining notes are on the crystal's structure and ground state.", "The magnetic order is undecided, since the lowest states are too close to rank with confidence.", "The gap depends on the order: in r²SCAN+U+rVV10 and on the same k-points, another state, with opposed spins and no net moment, has a gap that is 0.17 eV wider."]}, "run_times": {"this_property": ["HSE06 single point with band energies (9 atoms, 3×3×3 k-mesh, bands at 5 k-points, spin-polarised): 50 s on 16 vCPUs (AMD EPYC)."]}}